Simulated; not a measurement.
{"formula": "BiZnF5", "space_group": "C2/c", "property": "band gap under pressure", "method": {"name": "r²SCAN, from cells of slightly less and more volume with the shape and atoms relaxed, at 0 K", "program": "dft", "known_error": "In our tests of r²SCAN on nine mostly stiff crystals without moments, the gap's dE/d ln V was on average 1.0 eV from the measured one and its dE/dP 7 meV per GPa, though a soft crystal's error per GPa can be many times that."}, "notes": ["The slopes leave out spin–orbit coupling, which can change them.", "The remaining notes are on the crystal's structure and ground state.", "Without spin–orbit coupling, the gap in r²SCAN of a compound of Pb, Bi or Po can be far wider than the real one, as it is in PbTe and Bi₂Te₃.", "With spin–orbit coupling a gap in r²SCAN is usually too narrow, so it needn't be nearer the real one than the gap without."], "caution": "Some of these results are doubtful; see the notes after them.", "structure": {"cell": {"a": 9.16, "b": 6.74, "c": 7.724, "beta": 114.88}, "sites": [["Bi", "4e", 0, 0.4465, 0.25], ["Zn", "4a", 0, 0, 0], ["F", "4e", 0, 0.0918, 0.25], ["F", "8f", 0.0033, 0.3071, 0.9582], ["F", "8f", 0.2357, 0.0091, 0.6194]], "relaxed_in": "r²SCAN", "starting_structure": "a calculated one from the Alexandria database"}, "values": {"gap_slope_with_pressure_meV_per_GPa": null, "gap_slope_with_log_volume_eV": null, "least_direct_gap_slope_with_log_volume_eV": null, "hydrostatic_bulk_modulus_GPa": 82.7}, "ground_state": {"method": "r²SCAN", "program": "dft", "energy_above_hull_meV_per_atom": 61, "band_gap_eV": 4.47, "band_gap_with_spin_orbit_eV": 3.88, "magnetic_order": "none"}, "notes_on_the_results": {"notes": ["With 2% less and more volume (steps of 0.02 in ln V), and the shape and atoms relaxed, the pressure changes by +1.58 and −1.73 GPa, which is a bulk modulus of 82.7 GPa. Each 1% of volume changes a by 0.40%, b by 0.36% and c by 0.32%, and the angles too.", "The r²SCAN gap changes by +65 meV when squeezed and by −26 meV when stretched. Those make no single slope. The squeezed side alone gives a dE/d ln V of −3.25 eV and the stretched side −1.32, and neither counts as a result.", "The least direct gap changes by +65 meV when squeezed and by −26 meV when stretched. Those make no single slope. The squeezed side alone gives a dE/d ln V of −3.25 eV and the stretched side −1.32, and neither counts as a result.", "Its elastic constants didn't settle whether the structure is mechanically stable, and these results are for it with its symmetry kept.", "The remaining notes are on the crystal's structure and ground state.", "Learned potentials relaxed some other structures of this formula and put them higher, and DFT didn't calculate them, so one may still be lower."]}, "run_times": {"this_property": ["r²SCAN relaxation in a fixed cell, 9 runs (14 atoms, 192 k-points): from 7 s (2 steps) to 21 s (6 steps) on 16 vCPUs (AMD EPYC), summing to 2.3 min.", "r²SCAN single point with band energies, 2 runs (14 atoms, 48 k-points, bands at 58 k-points): 17 to 18 s each on 4 vCPUs (AMD EPYC).", "r²SCAN single point with band energies (14 atoms, 48 k-points, bands at 61 k-points): 6 s on 16 vCPUs (AMD EPYC).", "Together these used 41 vCPU-minutes."]}}